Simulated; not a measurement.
{"formula": "LaRhGa", "space_group": "Pnma", "property": "relaxed structure and formation energy", "method": {"name": "r²SCAN", "program": "dft", "known_error": "On alloys and other crystals with few anions or none in our tests, it missed measured formation enthalpies by 0.05 eV per atom and volumes by 1.5% on average. Its competing phases and elements may have used any of our builds. Put on one zero, their energies agreed within 0.13 meV per atom in nine of ten, but about one magnetic run in fifty ended in another state."}, "notes": ["A learned potential took the relaxation's first steps, and DFT finished it. No distortion of lower symmetry was looked for, except any that an order of spins or orbitals brings, so the crystal may be unstable against one.", "The hull is built from a list of measured and predicted phases of these elements, in the same method. Most of those were relaxed by a learned potential and then loosely by DFT, which in a few left the potential's cell as it was.", "In our tests the cohesive energies of 22 transition metals missed by 0.4 eV per atom on average, and a compound carries its elements' errors in proportion.", "The states at the Fermi level are averaged over about 0.1 eV.", "The formation energy is relative to double hcp La, fcc Rh and α-Ga."], "caution": "Some of these results are doubtful; see the notes after them.", "values": {"formation_energy_eV_per_atom": -0.883, "energy_above_hull_meV_per_atom": 0, "cohesive_energy_eV_per_atom": 4.95, "band_gap_eV": 0.0, "states_at_fermi_level_per_eV_per_atom": 0.51, "unenhanced_sommerfeld_coefficient_mJ_per_K2_per_mol_of_atoms": 1.21, "density_g_per_cm3": 8.28, "volume_Å3_per_atom": 20.83, "magnetic_order": "none", "dimensions_of_bonding": 3, "is_polar": false, "nearest_neighbours_Å": {"Rh–Ga": 2.54, "La–Rh": 2.93}, "neighbours": {"La": "4 Rh (1 at 2.93, 1 at 3.06 and 2 at 3.07 Å), 6 Ga at 3.19 to 3.34 Å and 4 La (2 at 3.54 and 2 at 3.86 Å) [2 more Rh at 3.81 Å]", "Rh": "4 Ga (1 at 2.54, 1 at 2.58 and 2 at 2.69 Å) and 4 La (1 at 2.93, 1 at 3.06 and 2 at 3.07 Å)", "Ga": "4 Rh (1 at 2.54, 1 at 2.58 and 2 at 2.69 Å) and 6 La at 3.19 to 3.34 Å"}, "shortest_distances_of_other_pairs_Å": {"Rh–Rh": 3.41, "Ga–Ga": 3.97}, "lowest_mixture_of_other_formulas": [{"formula": "La2Rh2Ga", "space_group": "C2/c", "share_of_atoms": 0.556, "formation_energy_eV_per_atom": -0.853, "structure_is_from": "Alexandria"}, {"formula": "LaRh2Ga2", "space_group": "I4/mmm", "share_of_atoms": 0.278, "formation_energy_eV_per_atom": -0.9, "structure_is_from": "OQMD"}, {"formula": "LaGa2", "space_group": "P6/mmm", "share_of_atoms": 0.167, "formation_energy_eV_per_atom": -0.819, "structure_is_from": "the Materials Project"}], "energy_above_that_mixture_meV_per_atom": -23}, "structure": {"cell": {"a": 7.483, "b": 4.729, "c": 7.063}, "sites": [["La", "4c", 0.0358, 0.25, 0.1824], ["Rh", "4c", 0.3489, 0.25, 0.9325], ["Ga", "4c", 0.1854, 0.25, 0.6106]], "relaxed_in": "r²SCAN", "before_relaxation": {"source": "a calculated one from the Alexandria database", "space_group": "Pnma", "cell": {"a": 7.52, "b": 4.734, "c": 7.107}, "sites": [["La", "4c", 0.0332, 0.25, 0.1833], ["Rh", "4c", 0.3481, 0.25, 0.9332], ["Ga", "4c", 0.188, 0.25, 0.609]]}}, "notes_on_the_results": {"notes": ["Learned potentials relaxed some other structures of this formula and put them higher, and DFT didn't calculate them, so one may still be lower. The nearest is in space group P-62m, and is estimated to lie about 20 meV per atom higher.", "The relaxed crystal is itself among the listed phases, one built by analogy with a form of CeRhGa.", "No lower state came from starting with parallel or opposed spins."]}, "run_times": {"relaxation_and_ground_state": ["The learned potential PET-MAD, first guess at the structure, which DFT may not use (12 atoms): 11 s on 4 vCPUs (AMD EPYC).", "r²SCAN single point, 9 runs (12 atoms): from 14 s (144 k-points, light settings) to 42 s (144 k-points, spin-polarised, light settings) on 4 vCPUs (AMD EPYC), summing to 4.0 min.", "r²SCAN single point, 3 runs (spin-polarised, light settings): from 8 s (12 atoms, 144 k-points) to 24 s (24 atoms, 80 k-points) on 16 vCPUs, summing to 52 s.", "r²SCAN relaxation (12 atoms, 160 k-points, 8 steps): 19 s on 16 vCPUs (AMD EPYC).", "r²SCAN single point with band energies (12 atoms, 200 k-points, bands at 176 k-points): 13 s on 16 vCPUs (AMD EPYC).", "Together these used 39 vCPU-minutes."]}}